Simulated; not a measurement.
{"formula": "Ba2Mn2O5", "space_group": "Pbam", "property": "phonon spectrum", "method": {"name": "harmonic phonons by finite displacements in r²SCAN+U", "program": "The DFT code for the forces and phonopy 4.13 for the interpolation, with our own scripts for the force constants and sums", "known_error": "In our tests of r²SCAN on magnetic insulators, mostly with a U, the highest optical frequency at Γ, without any longitudinal shift, was typically 1% from the measured one and at worst 35% (17 crystals), and the entropy, which lacks the spins' part, up to 22% too low (4)."}, "notes": ["The force constants are from frozen waves at 12 distinct wavevectors, on a superlattice that is at least 11 Å across.", "The LO–TO splitting is from Born charges and ε∞ found by perturbation theory with PBEsol+U, on the crystal as relaxed in PBEsol+U, with a U of 3.9 eV on Mn, so the longitudinal modes and the highest frequency are less sure than the rest.", "The optical frequencies at Γ are without the shift of the longitudinal modes.", "The sums over the modes are given whether or not the crystal survives to each temperature, and leave out anharmonicity, thermal expansion and the spins' part.", "An instability between the calculated wavevectors could be missed, as could a weak one to a uniform strain.", "The Debye temperature is that of a Debye spectrum with the same mean frequency, and can lie far from the usual one, which rests on the sound waves.", "The dispersion's lines are in the reciprocal axes of the conventional cell, and run from Γ up to the wave that doubles the primitive cell. A point with * is interpolated, which is least sure for the lowest branches, and can make a real mode imaginary. At ζ = 0 the longitudinal modes have their shift for that direction.", "Wavevectors q are in the reciprocal axes of the conventional cell.", "The remaining notes are on the crystal's structure and ground state.", "In our tests on oxides, the gap in r²SCAN with a U missed measured ones by 0.5 eV on average, and was about as often too wide as too narrow.", "r²SCAN+U can choose the wrong magnetic order, or give one to a crystal that really has none."], "caution": "The crystal's structure or ground state is in some doubt; see the notes after the results.", "values": {"has_imaginary_modes": false, "highest_frequency_cm-1": 658, "optical_frequencies_at_gamma_cm-1": [74, 82, 94, 100, 106, 110, 111, 125, 125, 153, 165, 170, 171, 178, 180, 183, 199, 203, 215, 218, 219, 226, 234, 240, 251, 300, 307, 317, 325, 326, 328, 339, 341, 348, 348, 351, 370, 377, 388, 407, 430, 440, 456, 459, 470, 501, 501, 507, 574, 583, 608], "highest_longitudinal_frequency_at_gamma_cm-1": 656, "frequencies_at_zone_boundary_cm-1": {"q = (0, 1/2, 0)": [47, 47, 52, 52, 82, 82, 105, 105, 105, 105, 120, 120, 161, 161, 169, 169, 181, 181, 193, 193, 214, 214, 220, 220, 228, 228, 250, 250, 302, 302, 327, 327, 334, 334, 340, 340, 348, 348, 369, 369, 397, 397, 420, 420, 446, 446, 467, 467, 504, 504, 577, 577, 615, 615], "q = (1/2, 1/2, 0)": [81, 81, 93, 93, 95, 95, 100, 100, 129, 129, 139, 139, 155, 155, 160, 160, 180, 180, 188, 188, 207, 207, 234, 234, 250, 250, 270, 270, 273, 273, 323, 323, 326, 326, 344, 344, 345, 345, 346, 346, 421, 421, 423, 423, 450, 450, 465, 465, 500, 500, 568, 568, 589, 589], "q = (1/2, 0, 0)": [82, 82, 90, 90, 96, 96, 104, 104, 120, 120, 150, 150, 154, 154, 160, 160, 179, 179, 188, 188, 210, 210, 230, 230, 243, 243, 273, 273, 276, 276, 323, 323, 324, 324, 344, 344, 344, 344, 351, 351, 410, 410, 431, 431, 450, 450, 465, 465, 506, 506, 552, 552, 600, 600], "q = (0, 0, 1/2)": [93, 100, 102, 106, 107, 113, 119, 126, 127, 129, 134, 149, 175, 178, 182, 186, 197, 202, 207, 216, 220, 228, 250, 257, 261, 267, 278, 283, 287, 297, 300, 302, 314, 317, 323, 333, 334, 340, 394, 398, 413, 430, 438, 438, 455, 464, 464, 488, 496, 496, 617, 619, 619, 649], "q = (1/2, 0, 1/2)": [96, 96, 100, 100, 109, 109, 116, 116, 117, 117, 131, 131, 190, 190, 190, 190, 212, 212, 223, 223, 251, 251, 254, 254, 272, 272, 273, 273, 295, 295, 298, 298, 314, 314, 331, 331, 340, 340, 392, 392, 430, 430, 441, 441, 456, 456, 475, 475, 491, 491, 609, 609, 638, 638], "q = (0, 1/2, 1/2)": [97, 97, 101, 101, 115, 115, 120, 120, 130, 130, 136, 136, 174, 174, 188, 188, 198, 198, 219, 219, 231, 231, 240, 240, 266, 266, 278, 278, 293, 293, 305, 305, 311, 311, 334, 334, 334, 334, 395, 395, 421, 421, 438, 438, 461, 461, 473, 473, 497, 497, 616, 616, 637, 637], "q = (1/2, 1/2, 1/2)": [99, 99, 100, 100, 111, 111, 111, 111, 118, 118, 129, 129, 188, 188, 189, 189, 221, 221, 228, 228, 238, 238, 252, 252, 274, 274, 287, 287, 289, 289, 289, 289, 320, 320, 328, 328, 340, 340, 391, 391, 431, 431, 441, 441, 455, 455, 477, 477, 489, 489, 611, 611, 637, 637]}, "dispersion_cm-1": {"(ζ, 0, 0)": {"ζ = 0": [0, 0, 0, 74, 82, 94, 100, 106, 110, 111, 125, 126, 165, 170, 171, 178, 180, 181, 183, 199, 203, 216, 218, 219, 226, 234, 241, 251, 300, 307, 317, 325, 328, 339, 341, 348, 348, 351, 370, 377, 388, 388, 419, 430, 440, 456, 459, 470, 501, 507, 524, 574, 583, 656], "ζ = 1/4*": [46, 52, 76, 88, 91, 91, 103, 104, 105, 117, 135, 139, 165, 165, 166, 166, 174, 182, 183, 198, 208, 214, 222, 223, 240, 242, 245, 255, 291, 312, 312, 323, 326, 335, 340, 343, 346, 348, 352, 369, 398, 405, 423, 430, 444, 455, 461, 469, 505, 506, 534, 570, 583, 634], "ζ = 1/2": [82, 82, 90, 90, 96, 96, 104, 104, 120, 120, 150, 150, 154, 154, 160, 160, 179, 179, 188, 188, 210, 210, 230, 230, 243, 243, 273, 273, 276, 276, 323, 323, 324, 324, 344, 344, 344, 344, 351, 351, 410, 410, 431, 431, 450, 450, 465, 465, 506, 506, 552, 552, 600, 600]}, "(0, ζ, 0)": {"ζ = 0": [0, 0, 0, 74, 82, 94, 100, 106, 110, 111, 125, 125, 153, 170, 171, 178, 180, 183, 184, 199, 203, 215, 219, 220, 226, 234, 240, 251, 300, 307, 325, 326, 328, 339, 341, 343, 348, 348, 370, 377, 377, 407, 409, 430, 440, 456, 459, 470, 501, 507, 572, 583, 607, 608], "ζ = 1/4*": [25, 27, 42, 66, 72, 99, 103, 106, 109, 112, 114, 125, 155, 170, 170, 171, 181, 183, 185, 200, 205, 218, 218, 220, 226, 231, 244, 251, 301, 306, 325, 328, 328, 340, 340, 341, 348, 348, 369, 370, 387, 405, 412, 427, 442, 452, 463, 469, 502, 507, 574, 580, 611, 612], "ζ = 1/2": [47, 47, 52, 52, 82, 82, 105, 105, 105, 105, 120, 120, 161, 161, 169, 169, 181, 181, 193, 193, 214, 214, 220, 220, 228, 228, 250, 250, 302, 302, 327, 327, 334, 334, 340, 340, 348, 348, 369, 369, 397, 397, 420, 420, 446, 446, 467, 467, 504, 504, 577, 577, 615, 615]}, "(0, 0, ζ)": {"ζ = 0": [0, 0, 0, 74, 82, 94, 100, 106, 110, 111, 125, 125, 153, 165, 171, 176, 178, 180, 183, 199, 203, 215, 218, 219, 226, 234, 240, 251, 300, 307, 317, 325, 326, 339, 339, 341, 348, 351, 370, 377, 388, 407, 408, 430, 440, 456, 459, 501, 501, 507, 574, 583, 608, 632], "ζ = 1/4": [71, 72, 92, 97, 104, 105, 111, 117, 120, 120, 121, 123, 165, 169, 184, 195, 202, 203, 209, 211, 217, 219, 228, 241, 241, 242, 248, 262, 280, 298, 307, 315, 319, 319, 322, 330, 346, 351, 380, 383, 399, 425, 435, 438, 448, 450, 472, 496, 503, 505, 604, 611, 641, 643], "ζ = 1/2": [93, 100, 102, 106, 107, 113, 119, 126, 127, 129, 134, 149, 175, 178, 182, 186, 197, 202, 207, 216, 220, 228, 250, 257, 261, 267, 278, 283, 287, 297, 300, 302, 314, 317, 323, 333, 334, 340, 394, 398, 413, 430, 438, 438, 455, 464, 464, 488, 496, 496, 617, 619, 619, 649]}}, "density_of_states": {"bin_width_cm-1": 40, "percent_of_modes": [0, 2, 14, 6, 9, 12, 9, 8, 11, 4, 6, 7, 5, 0, 2, 4, 1]}, "mean_frequency_cm-1": 291, "mean_frequency_by_element_cm-1": {"Ba": 118, "Mn": 274, "O": 366}, "debye_temperature_of_the_mean_frequency_K": 558, "widest_gap_cm-1": 16, "branch_groups": [{"branches": 50, "range_cm-1": [0, 508], "kinetic_energy_percent": {"O": 53, "Ba": 24, "Mn": 23}}, {"branches": 4, "range_cm-1": [524, 658], "kinetic_energy_percent": {"O": 93}}], "zero_point_energy_meV_per_atom": 54.1, "vibrational_free_energy_meV_per_atom": {"50 K": 54, "100 K": 52, "200 K": 41, "298 K": 22, "600 K": -76, "1000 K": -263}, "vibrational_entropy_J_per_K_mol_atoms": {"50 K": 1.4, "100 K": 5.7, "200 K": 15.1, "298 K": 22.7, "600 K": 38.4, "1000 K": 50.8}, "isochoric_heat_capacity_J_per_K_mol_atoms": {"50 K": 3.4, "100 K": 9.5, "200 K": 17.3, "298 K": 20.7, "600 K": 23.7, "1000 K": 24.5}, "isochoric_specific_heat_at_298_K_J_per_g_K": 0.402, "mean_on_site_force_constant_N_per_m": {"Ba": 128, "Mn": 281, "O": 144}, "rms_displacement_along_one_axis_at_298_K_Å": {"Ba": 0.071, "Mn": 0.06, "O": 0.082}, "rms_displacement_along_one_axis_at_0_K_Å": {"Ba": 0.034, "Mn": 0.037, "O": 0.058}, "rms_displacement_by_axis_at_298_K_Å": {"Ba": {"a": 0.074, "b": 0.072, "c": 0.068}, "Mn": {"a": 0.061, "b": 0.061, "c": 0.058}, "O": {"a": 0.086, "b": 0.085, "c": 0.076}}}, "structure": {"cell": {"a": 5.757, "b": 11.357, "c": 3.884}, "sites": [["Ba", "4g", 0.2431, 0.1316, 0], ["Mn", "4h", 0.2288, 0.872, 0.5], ["O", "2b", 0, 0, 0.5], ["O", "4g", 0.2373, 0.3887, 0], ["O", "4h", 0.0193, 0.2642, 0.5]], "relaxed_in": "r²SCAN+U (U = 1.7 eV on Mn)", "starting_structure": "a guess, made by putting other elements into another crystal's structure, and relaxing or resizing it with learned potentials"}, "ground_state": {"method": "r²SCAN+U", "program": "dft", "energy_above_hull_meV_per_atom": 22, "magnetic_order": "antiferromagnetic"}, "notes_on_the_results": {"notes": ["The zone's boundary is listed only where a wave doubles the cell. The softest mode there has 66% of its kinetic energy on Ba, 21% on Mn and 14% on O, and moves the atoms mostly along a.", "The forces are those of its calculated antiferromagnetic order at 0 K.", "The remaining notes are on the crystal's structure and ground state.", "The crystal lies 22 meV per atom above another structure of this formula, one from our own calculations in space group Ama2.", "In rougher runs, whose k-points may differ, another magnetic order lies only 1.4 meV per Mn below the one that is given, and has a gap in r²SCAN+U that is about 1.0 eV narrower."]}, "run_times": {"this_property": ["r²SCAN+U single point, 107 runs (spin-polarised): from 29 s (36 atoms, 64 k-points) to 5.7 min (72 atoms, 32 k-points) on 16 vCPUs, summing to 4.1 h.", "PBEsol+U single point, 2 runs (36 atoms, 16 k-points, spin-polarised): 20 to 21 s each on 4 vCPUs (AMD EPYC).", "PBEsol+U single point (36 atoms, 80 k-points, spin-polarised): 19 s on 16 vCPUs (AMD EPYC).", "PBEsol+U search for the lowest filling of the orbitals (36 atoms, 8 k-points, spin-polarised, light settings): 16 s on 4 vCPUs (AMD EPYC).", "PBEsol+U relaxation (36 atoms, 16 k-points, spin-polarised, 6 steps): 16 s on 16 vCPUs (AMD EPYC).", "PBEsol+U single point with band energies, 2 runs (36 atoms, 80 k-points, spin-polarised): 23 s (bands at 17 k-points) and 46 s (bands at 59 k-points) on 16 vCPUs (AMD EPYC).", "PBEsol+U DFPT permittivity and Born charges with their ground state (36 atoms, 36 k-points, further k-points of its own for the field's response, spin-polarised): 2.7 min on 16 vCPUs (AMD EPYC).", "phonopy, phonon spectrum and thermal properties from given force constants (18 atoms): 8 s on 4 vCPUs (Intel Xeon).", "phonopy, phonon density of states from given force constants (18 atoms): 2 s on 4 vCPUs (Intel Xeon).", "phonopy, phonon dispersion from given force constants (18 atoms): 2 s on 4 vCPUs (Intel Xeon).", "Together these used 66 vCPU-hours."]}}